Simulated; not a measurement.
{"formula": "CsAg2Br2Cl", "space_group": "Cmcm", "property": "effective masses", "method": {"name": "r²SCAN+rVV10 without spin–orbit coupling or phonons, as the bare bands' conductivity masses, averaged over each edge's carriers at 300 K", "program": "The DFT code and BoltzTraP2 26.3.1", "known_error": "We have no test on bands as narrow as its holes', whose masses depend strongly on the functional, and whose real carriers often hop as small polarons, while in our tests the electrons' masses of 12 semiconductors were 8% off HSE06's."}, "notes": ["A carrier's mass is the harmonic mean over directions.", "The distance to the next band is the least at one k-point, among the states within 0.1 eV of the edge.", "The remaining notes are on the crystal's structure and ground state.", "r²SCAN+rVV10 puts Cu's and Ag's filled d levels too high, so such a compound's gap is typically 1 to 2 eV too narrow, and can close."], "structure": {"cell": {"a": 10.578, "b": 12.245, "c": 5.796}, "sites": [["Cs", "4c", 0, 0.2022, 0.25], ["Ag", "8e", 0.3232, 0, 0], ["Br", "8g", 0.1988, 0.8555, 0.25], ["Cl", "4c", 0, 0.607, 0.25]], "relaxed_in": "r²SCAN+rVV10", "starting_structure": "a calculated one from the Alexandria database"}, "values": {"electron_mass_mₑ": 0.39, "electron_masses_by_direction_mₑ": {"along b": 0.37, "along a": 0.39, "along c": 0.42}, "electron_density_of_states_mass_mₑ": 0.38, "effective_density_of_conduction_states_at_300_K_per_cm3": 5.9e+18, "conduction_bottom_at": "Γ", "distance_to_the_next_conduction_band_eV": 1.78, "hole_mass_mₑ": 4.5, "hole_masses_by_direction_mₑ": {"along b": 3.8, "along a": 3.9, "along c": 6.9}, "hole_density_of_states_mass_mₑ": 6.3, "effective_density_of_valence_states_at_300_K_per_cm3": 4e+20, "valence_top_at": "Γ", "distance_to_the_next_valence_band_eV": 0.0}, "ground_state": {"method": "r²SCAN+rVV10", "program": "dft", "energy_above_hull_meV_per_atom": 36, "magnetic_order": "none"}, "run_times": {"this_property": ["r²SCAN+rVV10 single point with band energies, 6 runs (12 atoms, 32 k-points): from 7 s (bands at 33 k-points) to 46 s (bands at 258 k-points) on 16 vCPUs, summing to 2.5 min.", "BoltzTraP2, band interpolation and Boltzmann transport (12 atoms, 8 bands, 537 irreducible k-points): 15 s on 4 vCPUs (Intel Xeon).", "Together these used 41 vCPU-minutes."]}}